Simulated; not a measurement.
{"series": "Ions by the loss of H from MH3(AsH3), in the gas", "what_changes": "the central atom, M", "about": "These values are gathered from the members' own records, and the series may have further members that aren't given here. A pair of members is compared in the methods that have both. The methods disagree on it if two put it in opposite orders, each by more than any stated margin, and it's otherwise too close to tell if one is within that margin. Signs are counted likewise. A percentage is null where the mean size is within the margin. Agreement between methods doesn't show that they're right.", "quantities": [{"quantity": "the threshold at 0 K of dissociative attachment, with the electron on what is lost, in eV"}, {"quantity": "the threshold at 0 K of dissociative ionisation, in eV", "methods_and_checks": ["A threshold is the least energy that an electron has to bring for the parts at rest, with no barrier or resonance calculated, and a negative one means that the step gives out energy. Single points in PySCF, in a triple-zeta basis with diffuse functions (quadruple zeta for CCSD(T)), on ωB97X-D3(BJ) structures, with a shared spin–orbit shift and, unless the value is vertical, zero-point energy. A member may never have been made. Each ion has the lowest form that any start reached. Other isomers weren't searched for, and may lie lower. The check that follows covers only the members that are marked as within it. On 16 measured thresholds of dissociative ionisation (of halomethanes, three hydrides and three carbonyls), ωB97M-V is off by a mean of 0.25 eV (2.1%), which passes the limit of 3% that was set beforehand, as do its trends."], "members": [{"member": "e⁻ + BH3(AsH3) → BH2(AsH3)⁺ + H + 2 e⁻", "ωB97M-V": 10.54, "PBE0-D3(BJ)": 10.55, "r²SCAN-D4": 10.62, "B2GP-PLYP-D3(BJ)": 10.41, "CCSD(T)": 10.52}, {"member": "e⁻ + AlH3(AsH3) → AlH2(AsH3)⁺ + H + 2 e⁻", "ωB97M-V": 9.5, "PBE0-D3(BJ)": 9.42, "r²SCAN-D4": 9.52, "B2GP-PLYP-D3(BJ)": 9.38, "CCSD(T)": 9.51}, {"member": "e⁻ + GaH3(AsH3) → GaH2(AsH3)⁺ + H + 2 e⁻", "ωB97M-V": 9.37, "PBE0-D3(BJ)": 9.28, "r²SCAN-D4": 9.42, "B2GP-PLYP-D3(BJ)": 9.26, "CCSD(T)": 9.41}, {"member": "e⁻ + InH3(AsH3) → InH2(AsH3)⁺ + H + 2 e⁻", "ωB97M-V": 8.98, "PBE0-D3(BJ)": 8.85, "r²SCAN-D4": 8.96, "B2GP-PLYP-D3(BJ)": 8.83, "CCSD(T)": 8.98}], "agreement": {"margin": 0.05, "all methods": {"on_each_member's_sign": {"agree": 4, "disagree": 0}, "on_each_pair's_order": {"agree": 6, "disagree": 0}}, "PBE0-D3(BJ) against ωB97M-V": {"on_each_member's_sign": {"agree": 4, "disagree": 0}, "on_each_pair's_order": {"agree": 6, "disagree": 0}, "mean_difference": -0.0725, "mean_absolute_difference_as_percent_of_the_mean_size": 0.8, "mean_absolute_difference_in_changes_between_members_as_percent_of_their_mean_size": 8.9}, "r²SCAN-D4 against ωB97M-V": {"on_each_member's_sign": {"agree": 4, "disagree": 0}, "on_each_pair's_order": {"agree": 6, "disagree": 0}, "mean_difference": 0.0325, "mean_absolute_difference_as_percent_of_the_mean_size": 0.4, "mean_absolute_difference_in_changes_between_members_as_percent_of_their_mean_size": 6.9}, "B2GP-PLYP-D3(BJ) against ωB97M-V": {"on_each_member's_sign": {"agree": 4, "disagree": 0}, "on_each_pair's_order": {"agree": 6, "disagree": 0}, "mean_difference": -0.127, "mean_absolute_difference_as_percent_of_the_mean_size": 1.3, "mean_absolute_difference_in_changes_between_members_as_percent_of_their_mean_size": 2.7}, "CCSD(T) against ωB97M-V": {"on_each_member's_sign": {"agree": 4, "disagree": 0}, "on_each_pair's_order": {"agree": 6, "disagree": 0}, "mean_difference": 0.0075, "mean_absolute_difference_as_percent_of_the_mean_size": 0.2, "mean_absolute_difference_in_changes_between_members_as_percent_of_their_mean_size": 4.0}}}, {"quantity": "the threshold at 0 K of dissociative attachment, with the electron on what remains, in eV"}]}